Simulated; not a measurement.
{"material": "amorphous SiO₂/largely crystalline HfO₂ with an oxide layer of 50% C and 50% Dy", "family": "dipole layers between amorphous silica and largely crystalline hafnia", "design": {"dopant": "Dy", "codopant": "C", "share": 50}, "added_cations_1e14_per_cm2": {"C": 3.63, "Dy": 3.63}, "method": "Learned potentials made this structure. NEP89 quenched the two films, and PET-MAD relaxed them, and then, with every mass set to 25 u, melted the middle of the stack at 5000 K, held it at 3200 K for 4.5 ps, cooled it to 1400 K in 9 ps and then to 100 K, and relaxed it. r²SCAN in our DFT code at 500 eV (PAW, Γ point, dipole correction) then relaxed it for up to 12 steps, towards 0.12 eV/Å. Atoms tagged 0 stayed where the potentials put them, and those tagged 2 moved as one body. The undoped stacks' and crystalline oxides' values were calculated beforehand in our DFT code, with the same PAW files. A threshold shift is the vacuum step of a blank, which is the same stack with a layer of HfO₂, less this stack's. The learned potential is poor for open 4f shells, so it melted Y in place of Dy, and only the DFT relaxation tells the two apart. There Dy is trivalent, with its 4f electrons held in the core, so their levels are left out of the gap. In trials with C alone, no chain of bonds joined the silica to the hafnia in 12 of 16 cells. The shift of such a cell is that of two separate faces with the oxide between them, and not of a bonded gate stack. About half of the carbon was free CO₂.", "check_against_measurements": "This method missed its check: for six elements, differences between mean shifts were 0.32 V off, where 0.25 was allowed and predicting no change gives 0.44. That supports a large change's direction, and not its size. The other quantities are unchecked. No measured shift was compared for C. Measured with Dy alone, in other stacks: about −0.25 V from a 1 nm cap, of which an unknown share reached the interface (Van Elshocht et al., Journal of Vacuum Science and Technology B 27, 209, 2009).", "limits": "There is no silicon channel, gate metal or fixed charge, and the layer was put at the interface by hand. The potentials have no explicit long-range electrostatics. PET-MAD's energies favour large dipoles more than r²SCAN's do, so it probably exaggerates differences between layers. The slab's free faces can set its gap. The melt's height is fixed by an assumed volume for each oxide, which the added thickness mostly repeats.", "note": "This is one small glass. Its step scatters from glass to glass by 0.6 to 1.2 V, depending on the layer, so only the mean of many is a prediction. A state's shares are as our DFT code divides it among the atoms, and another division would give other shares.", "caution": "Some of these results are doubtful; see the notes after them.", "zero_of_the_shifts": "The blank only adds HfO₂ to HfO₂, which should shift nothing, yet its vacuum step lies 0.26 ± 0.05 V from that of the stack with no layer, for an unknown cause. So the zero of these shifts is unsure by about that much, and those from the blank were mostly more negative than the measured ones.", "threshold_shift_of_all_cells_V": {"mean": -0.302, "standard_error": 0.087, "cells": 124, "mean_from_the_stack_with_no_layer": -0.033}, "r2SCAN": {"vacuum_step_hafnia_less_silica_eV": -1.147, "slab_gap_eV": 4.157, "highest_filled_state_shares": {"Si": 0.0, "O": 0.95, "Hf": 0.05, "Dy": 0.0, "C": 0.0}, "lowest_empty_state_shares": {"Si": 0.0, "O": 0.39, "Hf": 0.61, "Dy": 0.0, "C": 0.0}, "threshold_shift_V": -0.458, "largest_force_left_eV_per_angstrom": 0.202, "dopants": {"C": {"effective_coordination_number": 2.7, "oxygen_bond_angstrom": 1.249, "share_of_its_oxygens_on_Si": 0.45, "share_of_its_oxygens_on_Hf": 0.18}, "Dy": {"effective_coordination_number": 4.67, "oxygen_bond_angstrom": 2.199, "share_of_its_oxygens_on_Si": 0.47, "share_of_its_oxygens_on_Hf": 0.63}}, "Si_O_Si_bridges": 40, "oxygens_on_one_Si": 16, "O_O_bonds": 0}, "structure_from_the_learned_potentials": {"cell_angstrom": [10.5, 10.5, 30.0], "elements": "Si Si O O Si O O Si O Si Si Si O O O O Si Si O O O O Si O O O O O Si O Si O O O O O Si O Si O Si O O O O O O O O O Si O Si Si Si Si O Si O O O O O Si Si O O O O O O Si O Hf O Hf O O O O O O O O O Hf O Hf Hf O O O O O O Hf Hf O Hf Hf O O O O O O Hf Hf O Hf Hf Hf O O Hf O Hf O O Hf O Hf O O Hf Hf O Hf O O O O O O Hf O O O O Hf O Hf O O Dy O O O C C C O O O O O O O O Dy O O Dy C O Dy", "tags": "0110000100011010001011010101101001010110101110000001011100011110110101012221211111212112122112121111211222211121222122222222121122211122112211111111111111111111111111", "positions_angstrom": [[4.136, 7.156, 6.426], [0.909, 0.058, 14.473], [8.89, 5.25, 10.775], [8.192, 3.64, 8.745], [0.783, 10.255, 6.078], [3.46, 0.611, 9.11], [5.888, 6.121, 8.645], [2.177, 6.302, 11.341], [10.328, 5.417, 8.023], [1.398, 2.364, 6.572], [1.23, 7.497, 5.997], [5.958, 7.914, 11.715], [10.349, 9.95, 15.445], [1.045, 3.868, 6.148], [2.946, 2.696, 10.505], [9.166, 0.664, 8.943], [3.33, 0.616, 7.503], [4.938, 7.411, 9.042], [10.216, 7.076, 14.349], [4.761, 0.127, 6.964], [6.312, 3.413, 13.392], [1.098, 9.704, 13.108], [5.347, 4.935, 7.623], [5.886, 1.251, 11.786], [4.253, 4.158, 8.532], [5.718, 7.5, 13.216], [7.31, 9.97, 7.179], [3.075, 0.113, 11.619], [8.824, 6.861, 10.865], [4.71, 5.647, 6.307], [8.737, 3.732, 10.252], [0.608, 2.029, 7.953], [0.932, 1.259, 5.443], [1.058, 0.789, 10.213], [3.703, 7.352, 7.985], [3.339, 5.336, 10.71], [5.804, 9.42, 7.248], [5.337, 3.632, 10.893], [7.092, 6.082, 17.841], [8.168, 1.87, 6.798], [10.448, 1.587, 9.356], [9.794, 10.191, 6.675], [0.783, 1.654, 14.116], [7.185, 10.059, 16.38], [2.493, 7.916, 11.682], [0.265, 6.257, 5.554], [1.03, 7.616, 7.627], [5.348, 8.243, 6.18], [2.071, 10.156, 7.097], [5.714, 8.797, 8.751], [7.937, 3.423, 7.171], [10.123, 2.901, 10.238], [8.584, 0.428, 7.422], [2.64, 1.101, 10.395], [3.943, 3.956, 10.141], [2.506, 9.323, 12.413], [6.418, 3.913, 6.994], [10.377, 4.962, 6.461], [2.784, 7.264, 5.57], [4.811, 7.47, 10.648], [2.095, 3.524, 15.483], [1.172, 6.418, 10.067], [7.795, 2.929, 11.272], [0.256, 6.779, 8.792], [6.323, 2.87, 11.914], [7.348, 7.41, 11.063], [2.973, 2.084, 6.873], [9.457, 7.478, 9.495], [0.846, 8.879, 5.227], [9.307, 9.365, 18.7], [8.918, 4.305, 6.216], [0.646, 2.789, 15.289], [3.499, 0.305, 24.709], [10.119, 7.303, 23.245], [5.985, 2.054, 22.945], [4.119, 6.441, 17.305], [5.982, 5.552, 22.952], [4.88, 6.935, 21.15], [6.765, 1.786, 20.162], [4.723, 4.727, 16.287], [2.79, 6.827, 15.985], [10.318, 4.63, 18.443], [0.733, 9.051, 22.953], [8.167, 6.442, 19.045], [0.731, 5.554, 22.958], [1.251, 3.365, 19.541], [9.432, 0.33, 21.095], [2.206, 2.054, 24.337], [4.817, 2.133, 20.395], [8.747, 3.802, 24.714], [8.708, 2.058, 22.75], [9.73, 7.297, 12.189], [7.498, 2.175, 16.876], [3.461, 2.06, 22.753], [4.638, 0.206, 21.033], [10.118, 3.803, 23.242], [3.348, 5.541, 20.346], [7.723, 4.915, 16.889], [8.603, 2.167, 20.624], [9.169, 3.425, 17.258], [5.983, 9.052, 22.95], [9.516, 2.154, 18.84], [10.273, 3.602, 21.059], [3.459, 9.051, 22.756], [3.497, 3.803, 24.712], [8.705, 5.552, 22.757], [2.205, 5.552, 24.342], [4.946, 8.885, 20.072], [3.003, 3.417, 20.446], [8.766, 8.989, 20.488], [2.204, 9.052, 24.34], [5.754, 0.732, 17.119], [8.747, 0.306, 24.704], [8.746, 7.303, 24.715], [7.454, 9.051, 24.338], [3.573, 9.225, 13.736], [10.122, 0.303, 23.237], [6.306, 3.802, 24.763], [3.456, 5.552, 22.755], [7.456, 2.054, 24.334], [3.496, 7.302, 24.71], [4.871, 0.304, 23.239], [6.308, 0.305, 24.763], [1.056, 3.801, 24.769], [9.748, 5.508, 20.196], [7.454, 5.552, 24.34], [5.85, 5.587, 18.833], [3.5, 3.213, 17.036], [1.058, 0.304, 24.763], [1.056, 7.305, 24.773], [6.306, 7.304, 24.766], [1.78, 9.938, 18.42], [4.696, 2.145, 18.437], [1.388, 5.485, 20.257], [4.868, 3.803, 23.238], [8.708, 9.049, 22.755], [8.002, 4.297, 20.476], [9.836, 7.343, 21.05], [0.734, 2.055, 22.95], [4.868, 7.301, 23.239], [3.21, 4.89, 18.334], [6.573, 5.654, 20.714], [5.122, 9.861, 18.407], [5.239, 4.148, 21.051], [6.332, 3.593, 15.463], [4.545, 9.756, 15.633], [6.852, 8.439, 20.338], [1.94, 2.446, 17.986], [3.532, 9.837, 14.889], [9.426, 7.512, 13.485], [6.117, 0.096, 12.359], [6.255, 7.114, 16.861], [2.476, 10.487, 15.247], [10.14, 4.092, 15.312], [6.412, 10.467, 13.555], [8.382, 8.146, 13.765], [1.554, 0.944, 20.168], [10.381, 1.977, 16.466], [5.974, 9.601, 11.532], [9.166, 0.175, 17.077], [3.695, 7.394, 19.092], [4.8, 2.035, 15.909], [1.384, 5.716, 14.779], [1.659, 0.202, 19.269], [1.729, 5.652, 12.719], [6.547, 8.522, 14.938]]}, "structure_after_r2SCAN": {"cell_angstrom": [10.5, 10.5, 30.0], "elements": "Si Si O O Si O O Si O Si Si Si O O O O Si Si O O O O Si O O O O O Si O Si O O O O O Si O Si O Si O O O O O O O O O Si O Si Si Si Si O Si O O O O O Si Si O O O O O O Si O Hf O Hf O O O O O O O O O Hf O Hf Hf O O O O O O Hf Hf O Hf Hf O O O O O O Hf Hf O Hf Hf Hf O O Hf O Hf O O Hf O Hf O O Hf Hf O Hf O O O O O O Hf O O O O Hf O Hf O O Dy O O O C C C O O O O O O O O Dy O O Dy C O Dy", "tags": "0110000100011010001011010101101001010110101110000001011100011110110101012221211111212112122112121111211222211121222122222222121122211122112211111111111111111111111111", "positions_angstrom": [[4.136, 7.156, 6.426], [0.685, 0.058, 14.379], [8.922, 5.24, 10.767], [8.192, 3.64, 8.745], [0.783, 10.255, 6.078], [3.46, 0.611, 9.11], [5.888, 6.121, 8.645], [2.138, 6.286, 11.345], [10.328, 5.417, 8.023], [1.398, 2.364, 6.572], [1.23, 7.497, 5.997], [5.898, 7.859, 11.667], [10.126, 9.934, 15.342], [1.045, 3.868, 6.148], [2.944, 2.672, 10.517], [9.166, 0.664, 8.943], [3.33, 0.616, 7.503], [4.938, 7.411, 9.042], [9.866, 7.053, 14.346], [4.761, 0.127, 6.964], [6.181, 3.264, 13.308], [0.971, 9.704, 13.028], [5.347, 4.935, 7.623], [5.9, 1.188, 11.553], [4.253, 4.158, 8.532], [5.565, 7.458, 13.145], [7.31, 9.97, 7.179], [3.048, 0.08, 11.625], [8.771, 6.848, 10.83], [4.71, 5.647, 6.307], [8.751, 3.724, 10.248], [0.608, 2.029, 7.953], [0.932, 1.259, 5.443], [1.055, 0.765, 10.202], [3.703, 7.352, 7.985], [3.308, 5.286, 10.773], [5.804, 9.42, 7.248], [5.354, 3.619, 10.806], [6.81, 6.201, 17.616], [8.168, 1.87, 6.798], [10.452, 1.579, 9.354], [9.794, 10.191, 6.675], [0.52, 1.64, 13.998], [6.915, 10.173, 16.207], [2.446, 7.894, 11.703], [0.265, 6.257, 5.554], [1.03, 7.616, 7.627], [5.348, 8.243, 6.18], [2.071, 10.156, 7.097], [5.714, 8.797, 8.751], [7.937, 3.423, 7.171], [10.135, 2.893, 10.236], [8.584, 0.428, 7.422], [2.635, 1.08, 10.397], [3.925, 3.941, 10.136], [2.409, 9.309, 12.409], [6.418, 3.913, 6.994], [10.377, 4.962, 6.461], [2.784, 7.264, 5.57], [4.721, 7.46, 10.621], [1.744, 3.544, 15.371], [1.19, 6.42, 10.039], [7.806, 2.924, 11.267], [0.256, 6.779, 8.792], [6.301, 2.803, 11.814], [7.25, 7.28, 11.002], [2.973, 2.084, 6.873], [9.444, 7.471, 9.482], [0.846, 8.879, 5.227], [8.877, 9.482, 18.624], [8.918, 4.305, 6.216], [0.307, 2.798, 15.137], [2.838, 0.427, 24.549], [9.458, 7.424, 23.085], [5.324, 2.175, 22.785], [3.829, 6.531, 17.135], [5.322, 5.674, 22.792], [4.226, 7.028, 20.992], [6.281, 1.998, 20.031], [4.333, 4.77, 16.117], [2.466, 6.91, 15.846], [9.945, 4.659, 18.211], [0.073, 9.173, 22.793], [8.044, 6.676, 18.55], [0.071, 5.675, 22.798], [0.704, 3.388, 19.407], [8.834, 0.44, 20.944], [1.545, 2.176, 24.177], [4.327, 2.242, 20.267], [8.087, 3.924, 24.554], [8.048, 2.18, 22.589], [9.583, 7.377, 12.169], [7.119, 2.238, 16.793], [2.801, 2.182, 22.593], [4.103, 0.304, 20.856], [9.458, 3.925, 23.082], [2.858, 5.557, 20.191], [7.339, 4.943, 16.699], [8.13, 2.3, 20.449], [8.802, 3.482, 17.055], [5.323, 9.174, 22.79], [9.148, 2.244, 18.702], [9.695, 3.746, 20.897], [2.799, 9.173, 22.596], [2.836, 3.924, 24.551], [8.045, 5.674, 22.597], [1.544, 5.673, 24.182], [4.523, 8.925, 19.933], [2.49, 3.491, 20.293], [8.231, 9.048, 20.351], [1.544, 9.173, 24.18], [5.502, 0.834, 17.036], [8.087, 0.427, 24.544], [8.085, 7.424, 24.555], [6.793, 9.173, 24.178], [3.4, 9.218, 13.785], [9.461, 0.425, 23.076], [5.646, 3.923, 24.603], [2.796, 5.674, 22.595], [6.795, 2.176, 24.174], [2.836, 7.424, 24.55], [4.211, 0.425, 23.079], [5.648, 0.426, 24.603], [0.396, 3.923, 24.609], [9.296, 5.682, 19.881], [6.793, 5.673, 24.18], [5.589, 5.816, 18.666], [3.136, 3.273, 16.94], [0.398, 0.426, 24.603], [0.395, 7.427, 24.613], [5.645, 7.425, 24.606], [1.527, 9.959, 18.689], [4.233, 2.147, 18.321], [0.903, 5.549, 20.041], [4.207, 3.924, 23.078], [8.047, 9.171, 22.595], [7.527, 4.58, 20.174], [9.317, 7.454, 20.897], [0.073, 2.176, 22.79], [4.208, 7.422, 23.079], [2.941, 5.005, 18.202], [6.073, 5.847, 20.647], [5.171, 9.954, 18.436], [4.693, 4.312, 20.865], [5.953, 3.639, 15.337], [4.271, 9.797, 15.701], [6.398, 8.114, 20.335], [1.538, 2.541, 17.886], [3.292, 9.863, 14.913], [9.178, 7.575, 13.442], [6.007, 0.068, 12.228], [5.934, 7.173, 16.598], [2.227, 10.525, 15.202], [9.789, 4.089, 15.121], [6.065, 10.513, 13.463], [8.165, 8.281, 13.658], [0.979, 1.127, 20.215], [10.026, 2.001, 16.311], [6.029, 9.53, 11.449], [8.877, 0.193, 16.927], [3.392, 7.643, 18.787], [4.465, 2.092, 15.821], [1.085, 5.731, 14.711], [1.25, 0.297, 19.43], [1.57, 5.655, 12.685], [6.283, 8.604, 14.84]]}, "notes_on_the_results": {"known_limit": "Where our DFT code holds a lanthanide's 4f shell in the core, it uses pslibrary's PAW files with an added f projector. That projector was set by agreement with VASP, so a repeat in VASP isn't wholly independent. "}, "run_times": ["melt and quench of 2 cells with the learned potential PET-MAD, 64 runs (166 atoms): 3,417 to 6,874 s each on 4 vCPUs (AMD EPYC, Intel Xeon).", "r²SCAN relaxation in our DFT code, 124 runs (166 atoms): 164 to 922 s each on 16 vCPUs (AMD EPYC, Intel Xeon).", "HSE06 single point in our DFT code, 4 runs (166 atoms): 474 to 797 s each on 16 vCPUs (AMD EPYC, Intel Xeon)."]}